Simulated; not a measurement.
{"formula": "Mg8AgIn2", "space_group": "P4/mmm", "property": "relaxed structure and formation energy", "method": {"name": "r²SCAN", "program": "dft", "known_error": "On alloys and other crystals with few anions or none in our tests, it missed measured formation enthalpies by 0.05 eV per atom and volumes by 1.5% on average. Its competing phases and elements may have used any of our builds. Put on one zero, their energies agreed within 0.13 meV per atom in nine of ten, but about one magnetic run in fifty ended in another state."}, "notes": ["A learned potential took the relaxation's first steps, and DFT finished it. No distortion of lower symmetry was looked for, except any that an order of spins or orbitals brings, so the crystal may be unstable against one.", "The hull is built from a list of measured and predicted phases of these elements, in the same method. Most of those were relaxed by a learned potential and then loosely by DFT, which in a few left the potential's cell as it was.", "In our tests the cohesive energies of 22 transition metals missed by 0.4 eV per atom on average, and a compound carries its elements' errors in proportion.", "The states at the Fermi level are averaged over about 0.1 eV.", "A label such as Mg1 counts that element's sites, in the structure's order.", "The formation energy is relative to hcp Mg, fcc Ag and tetragonal In.", "Our list of phases has no other structure of this formula, so none was compared."], "values": {"formation_energy_eV_per_atom": -0.078, "energy_above_hull_meV_per_atom": 47, "cohesive_energy_eV_per_atom": 2.02, "band_gap_eV": 0.0, "states_at_fermi_level_per_eV_per_atom": 0.33, "unenhanced_sommerfeld_coefficient_mJ_per_K2_per_mol_of_atoms": 0.78, "density_g_per_cm3": 3.59, "volume_Å3_per_atom": 22.35, "magnetic_order": "none", "dimensions_of_bonding": 3, "is_polar": false, "nearest_neighbours_Å": {"Mg–Ag": 2.78, "Mg–In": 3.12, "Mg–Mg": 3.12}, "neighbours": {"Mg1": "8 Mg (4 at 3.12 and 4 at 3.24 Å) and 4 In at 3.15 Å [cuboctahedron]", "Mg2": "8 Mg (4 at 3.12 and 4 at 3.15 Å) and 4 In at 3.24 Å [cuboctahedron]", "Mg3": "2 Ag at 2.78 Å (111° apart), 2 In at 3.12 Å and 7 Mg (3 at 3.15 and 4 at 3.24 Å)", "Ag": "8 Mg at 2.78 Å [cube]", "In": "12 Mg (4 at 3.12, 4 at 3.15 and 4 at 3.24 Å)"}, "shortest_distances_of_other_pairs_Å": {"Ag–In": 3.7}, "lowest_mixture_of_other_formulas": [{"formula": "Mg3In", "space_group": "Pm-3m", "share_of_atoms": 0.392, "formation_energy_eV_per_atom": -0.111, "structure_is_from": "the Materials Project"}, {"formula": "Mg6AgIn2", "space_group": "P-62m", "share_of_atoms": 0.378, "formation_energy_eV_per_atom": -0.145, "structure_is_from": "Alexandria"}, {"formula": "Mg26Ag7", "space_group": "Fm-3", "share_of_atoms": 0.231, "formation_energy_eV_per_atom": -0.117, "structure_is_from": "the Materials Project"}], "energy_above_that_mixture_meV_per_atom": 47}, "structure": {"cell": {"a": 4.581, "c": 11.716}, "sites": [["Mg", "2e", 0, 0.5, 0.5], ["Mg", "2g", 0, 0, 0.3188], ["Mg", "4i", 0, 0.5, 0.1343], ["Ag", "1c", 0.5, 0.5, 0], ["In", "2h", 0.5, 0.5, 0.3155]], "relaxed_in": "r²SCAN", "before_relaxation": {"source": "a calculated one from the Alexandria database", "space_group": "P4/mmm", "cell": {"a": 4.577, "c": 12.002}, "sites": [["Mg", "2e", 0, 0.5, 0.5], ["Mg", "2g", 0, 0, 0.3188], ["Mg", "4i", 0, 0.5, 0.1343], ["Ag", "1c", 0.5, 0.5, 0], ["In", "2h", 0.5, 0.5, 0.3175]]}}, "notes_on_the_results": {"notes": ["No moments survive from a start with parallel spins."]}, "run_times": {"relaxation_and_ground_state": ["The learned potential PET-MAD, first guess at the structure, which DFT may not use (11 atoms): 10 s on 4 vCPUs (AMD EPYC).", "r²SCAN single point, 4 runs (11 atoms): from 7 s (36 k-points, spin-polarised) to 19 s (384 k-points) on 4 vCPUs (AMD EPYC), summing to 43 s.", "r²SCAN relaxation (11 atoms, 144 k-points, 5 steps): 9 s on 16 vCPUs (AMD EPYC).", "r²SCAN single point with band energies (11 atoms, 196 k-points, bands at 101 k-points): 12 s on 16 vCPUs (AMD EPYC).", "Together these used 9.1 vCPU-minutes."]}}